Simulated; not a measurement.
{"formula": "CaSiF6", "space_group": "Fm-3m", "property": "electronic permittivity and Born charges", "method": {"name": "HSE06 perturbation theory, with the ions held, on the structure from r²SCAN", "program": "dft", "known_error": "In our tests of HSE06 on 19 crystals without moments, the electronic permittivity was typically 2% from the measured one, and at worst 35% too low."}, "notes": ["The indices and the reflectance, at normal incidence, hold well below the gap and above the vibrations, and the polarisability is by Clausius and Mossotti's relation.", "Tensors have x along a and y in the plane of a and b, and a Born tensor is that of the atom at its site's listed position, with a row for each direction of the field.", "The remaining notes are on the crystal's structure and ground state.", "The gap of a halide in r²SCAN is typically 25 to 35% too narrow, by our tests."], "caution": "Some of these results are doubtful; see the notes after them.", "values": {"electronic_permittivity": 1.75, "refractive_index": 1.32, "principal_refractive_indices": [1.323, 1.323, 1.323], "birefringence": 0.0, "reflectance_below_the_gap": 0.019, "electronic_polarisability_Å3_per_formula_unit": 5.81, "electronic_permittivity_tensor": [[1.75, 0, 0], [0, 1.75, 0], [0, 0, 1.75]], "born_charges_e": [{"site": "Ca", "mean": 2.39}, {"site": "Si", "mean": 3.63}, {"site": "F", "mean": -1.0, "tensor": [[-1.68, 0, 0], [0, -0.67, 0], [0, 0, -0.67]]}]}, "structure": {"cell": {"a": 7.866}, "sites": [["Ca", "4a", 0, 0, 0], ["Si", "4b", 0.5, 0.5, 0.5], ["F", "24e", 0.2851, 0, 0]], "relaxed_in": "r²SCAN", "starting_structure": "a calculated one, made by putting other elements into a structure from the Materials Project or the Crystallography Open Database and relaxing it with the learned potential PET-OMat"}, "ground_state": {"method": "r²SCAN", "program": "dft", "energy_above_hull_meV_per_atom": 0, "magnetic_order": "none"}, "notes_on_the_results": {"notes": ["The structure's stability wasn't tested in HSE06. In r²SCAN a vibration at Γ is imaginary, at 34i cm⁻¹."]}, "run_times": {"this_property": ["HSE06 single point (8 atoms, 3×3×3 k-mesh): 5 s on 16 vCPUs (AMD EPYC).", "HSE06 DFPT permittivity and Born charges with their ground state (8 atoms, 3×3×3 k-mesh): 17 s on 16 vCPUs (AMD EPYC).", "Together these used 5.9 vCPU-minutes."]}}